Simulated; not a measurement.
{"material": "amorphous Al₇₀Si₂₅Zr₅ oxide", "nominal_atomic_percent": {"Al": 26.42, "O": 62.26, "Si": 9.43, "Zr": 1.89}, "how_its_cells_were_made": "The learned potential PET-MAD-S 1.6 cooled 6 melts of about 98 atoms (starting temperature 3700 to 4100 K) at 81 to 90 K/ps, with its pressure corrected to DFT's, to 45% of their starting temperature, and then to 300 K in a few ps. VASP, in r²SCAN+rVV10 without spin, then relaxed each glass's atoms and volume at 0 K. Springs kept the hot anions from pairing. So fast a quench leaves more disorder than a real glass has, and the composition may really crystallise or unmix.", "cell": "Number 2 of 6. One cell's values scatter about the glass's.", "atoms_in_the_cell": {"Al": 26, "O": 61, "Si": 9, "Zr": 2}, "structure": {"method": "A learned potential's quench, last relaxed in r²SCAN+rVV10 by our DFT code.", "cubic_cell_side_angstrom": 10.273, "positions_angstrom": {"Al": [[4.43, 5.19, 7.12], [7.32, 4.73, 3.9], [6.19, 2.41, 3.4], [8.55, 8.65, 1.75], [9.75, 6.38, 2.56], [6.43, 9.97, 3.46], [0.81, 1.8, 9.58], [6.26, 3.89, 0.65], [4.97, 6.69, 0.42], [6.2, 2.61, 6.4], [10.21, 7.59, 6.04], [7.36, 7.33, 4.42], [7.62, 5.08, 6.9], [9.26, 10.01, 7.64], [2.38, 9.36, 6.09], [9.7, 2.38, 6.74], [4.21, 8.52, 3.52], [1.15, 8.44, 3.23], [9.41, 9.89, 4.54], [4.17, 1.17, 4.82], [1.63, 5.03, 7.32], [3.56, 3.76, 9.89], [2.0, 5.72, 4.64], [2.76, 3.08, 3.52], [8.57, 3.5, 9.33], [0.15, 7.48, 9.16]], "O": [[3.81, 7.81, 9.86], [3.5, 7.0, 4.28], [10.15, 8.41, 7.65], [7.89, 5.81, 5.34], [0.95, 3.38, 7.11], [7.59, 2.44, 0.07], [4.93, 9.76, 2.43], [6.66, 1.44, 7.6], [2.83, 8.17, 7.29], [4.54, 2.11, 6.34], [8.96, 7.42, 10.13], [9.46, 2.98, 5.14], [6.83, 3.26, 4.83], [0.53, 0.04, 3.33], [3.14, 10.2, 0.19], [0.0, 3.45, 9.86], [6.0, 0.4, 9.94], [4.93, 6.72, 7.75], [8.27, 10.01, 0.69], [5.98, 4.32, 7.03], [3.29, 4.37, 8.23], [2.48, 2.26, 9.26], [10.14, 8.16, 2.1], [4.66, 6.93, 2.11], [2.56, 2.05, 4.95], [0.78, 6.08, 6.14], [1.31, 8.31, 10.08], [4.95, 5.0, 0.06], [6.55, 1.24, 2.06], [0.49, 0.82, 0.69], [8.16, 9.78, 3.25], [5.05, 9.43, 7.93], [10.0, 2.43, 2.63], [1.03, 8.73, 5.12], [10.24, 5.57, 1.11], [6.47, 7.31, 10.18], [4.83, 2.7, 0.39], [2.0, 0.46, 7.07], [6.0, 0.95, 4.59], [2.29, 4.48, 0.56], [4.41, 2.21, 3.26], [7.65, 4.89, 10.06], [3.54, 4.67, 3.31], [3.56, 9.74, 4.79], [9.06, 4.78, 3.31], [8.02, 7.1, 2.71], [7.72, 9.49, 8.19], [5.9, 5.81, 4.08], [2.62, 8.58, 2.17], [7.99, 6.35, 8.0], [5.98, 8.43, 4.24], [9.87, 1.32, 8.34], [0.85, 5.76, 8.89], [8.81, 8.24, 5.17], [2.27, 1.85, 2.22], [6.61, 3.87, 2.39], [9.36, 0.56, 6.04], [1.28, 4.11, 3.93], [8.49, 3.59, 7.56], [3.02, 5.06, 6.01], [0.93, 6.67, 3.6]], "Si": [[0.73, 1.23, 2.21], [10.03, 3.57, 3.8], [7.72, 6.54, 9.57], [4.46, 5.96, 3.4], [0.84, 4.83, 0.06], [6.36, 0.04, 8.34], [2.63, 8.72, 0.51], [7.24, 0.92, 0.61], [4.17, 8.07, 8.14]], "Zr": [[4.19, 1.07, 1.36], [2.67, 2.26, 7.09]]}}, "density": {"method": "The volume that VASP's r²SCAN+rVV10 gave after the learned potential's quench.", "known_error": "It was 4% from the measured density (root mean square) in 45 oxide glasses and dense films.", "g_per_cm3": 3.24}, "thermal_conductivity": {"method": "Calculated by the harmonic theory of Allen and Feldman, in r²SCAN+rVV10 without spin, by our plane-wave PAW DFT code. That relaxed the cell's atoms again at its volume, to 0.003 eV/Å, and found its force constants by perturbation theory, at 500 eV and Γ. They were interpolated to 4×4×4 wavevectors, with the long-ranged forces of the Born charges. A mode's diffusivity sums its couplings to the others by the heat flux, and we gave that sum's delta function a Gaussian's standard deviation of 1.5 meV, which is four spacings of the lower half of the modes. The modes have Bose–Einstein statistics, and the structure is frozen at every temperature. Anharmonicity, the long free paths of sound waves, any electrons' heat and a film's interfaces are left out.", "known_error": "It usually reads low, and it failed its check on films. For about 55 bulk oxide glasses at room temperature, it gave a median 0.8 of the measured value, and 0.65 to 1.1 for eight in ten. About a quarter of those were measured as diffusivities, which we multiplied by our own heat capacities. For 19 oxide and nitride films the median was 0.8 too, but that range was 0.5 to 1.6, and it predicted the changes between one laboratory's films no better than assuming none. In–Zn and In–Ga–Zn oxides read 0.45 to 0.75, and no oxide of Hf or Zr could be checked. Other temperatures are nearly unchecked, and the cold values can be much lower still, as Si₃N₄'s was at 100 K.", "at_300_k_w_per_m_k": 1.31, "along_x_y_and_z_at_300_k_w_per_m_k": [1.33, 1.45, 1.14], "by_temperature_w_per_m_k": {"100 K": 0.507, "150 K": 0.798, "200 K": 1.02, "250 K": 1.19, "300 K": 1.31, "400 K": 1.47, "500 K": 1.56, "600 K": 1.61}}, "dielectric_response": {"method": "Perturbation theory in r²SCAN+rVV10 by our DFT code, on a shifted 2×2×2 mesh, with the ions' part from the harmonic modes at Γ. One soft mode can dominate that part in a cell.", "known_error": "These weren't themselves checked against measurements. In 356 oxide cells both constants were a median 2% above those of a method in VASP, whose static constant erred by about 25% against measured oxides. That one was 1.6 to 1.8 times too high for five of nine films with much La or Zr, and only 0.4 to 0.6 of the four highest measured constants, those of Nb₂O₅, SrTa₂O₆, LaLuO₃ and a bismuth borate.", "electronic_dielectric_constant": 2.84, "static_dielectric_constant": 8.18, "mean_born_charges_e": {"Al": 2.84, "O": -1.83, "Si": 3.21, "Zr": 4.38}}, "run_times": ["r²SCAN+rVV10 relaxation, perturbation theory with a field and Allen–Feldman sums in our DFT code (98 atoms): 388 s on 16 vCPUs (AMD EPYC)."]}